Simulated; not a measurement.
{"step": "HCOOH* → CHOH* + O*", "covered_by": "CO*, 10 in the cell, or 9.4 a nm²", "face": "Rh(211)", "about": "Part of a network of reactions for the thermal atomic layer deposition of Rh on itself. The slab was cut from the crystal at rev-vdW-DF2's lattice (a = 3.811 Å), and is 8.4 Å thick, with its lowest 50% of atoms held. It has (111) terraces three atoms wide, between (100) steps. In rev-vdW-DF2's tests of this slab with Cl, CO and an adatom, a finer k-mesh than the energies' moved an energy of adsorption by up to 0.02 eV (1.3%), a wider cell (where the site was the same) by 0.006 eV (0.4%), and more held layers by 0.03 eV (1.7%), where the percentages are of those energies' mean size. The clean slab has no moment in rev-vdW-DF2, but r²SCAN+rVV10 has a magnetic state that is 2 meV an atom lower, which isn't used.", "method": "Plane-wave PAW DFT in our DFT code. rev-vdW-DF2 made the structures and vibrations, from starts that learned potentials proposed, and r²SCAN+rVV10, optB88-vdW and RPBE are single points on those structures. optB88-vdW is close kin to rev-vdW-DF2, so their agreement shows little. RPBE has no dispersion, so it binds large fragments too weakly, to the slab and to each other. A star marks what is adsorbed. Energies are electronic, with no zero-point energy unless they say so. PET-MAD ran with D3 dispersion. The slab is Rh72, with its lowest 36 atoms held, in a cell of 1.07 nm² by 25 Å, with a dipole correction. Its k-mesh is 2×2 shifted for structures and 3×3 for energies, which are extrapolated from a Gaussian smearing of 0.2 eV. Each energy had a search for lower electronic states. rev-vdW-DF2's also tested for a magnet, and the other methods have spin only where it found one. In a bond or a structure the slab's atoms are marked (s) and the layer's (l), and z is from the slab's highest atom under the layer alone. Atoms count as bonded within 1.22 times the sum of their covalent radii plus 0.1 Å, and hollows of different stacking aren't told apart. Wavenumbers are with the slab held still, so by the reduced mass the stretch of a bond to one of its atoms is too low, by up to about half where that atom is much the lighter. The layer is held still too, so the stretch of a heavy atom's bond to one of its light atoms can be several times too low. The layer's copies are spectators, and whatever the equation names is added to them. Every structure has that same count, which stay whole on the slab but are arranged anew, and its energy is taken against the layer alone, as its own search arranged it, which needn't be the lowest way. What is added can squeeze the spectators into the rest of a small cell, which can cost more than on a wide face at this coverage. Only a metal atom that is added, bare or in a complex, may bond to spectators, and not if one of its ligands is their like. Any other bond to one counts as another species, and so as another step. Whether such a layer would form, or last at a process's temperature, isn't tested here. Each reactant and product is at its lowest found, in a cell of its own with the whole layer.", "the_layer_alone_in_rev-vdW-DF2": {"copies_by_their_bonds": {"C to 2 Rh": 7, "C to 1 Rh": 2, "C to 3 Rh": 1}}, "search": "The learned potential PET-MAD began 18 scans and 40 guesses with the bonds half made, tried tops in 112 further arrangements of the spectators, and refined the lowest. DFT tried 3 of its lowest paths, and a lower one may exist. Moves between sites, of the spectators too, are taken to be faster than the step.", "known_errors": ["Against 15 barriers of small molecules on Ru, Rh, Ir and NiAl, derived from measurements (three are those of functionals that match molecular beams, one of them RPBE), the mean absolute error was 0.41 eV (46% of the mean size) in rev-vdW-DF2, 0.50 (55%) in r²SCAN+rVV10, 0.35 (39%) in optB88-vdW and 0.16 (18%) in RPBE. On average rev-vdW-DF2 put the 7 from the gas 0.56 eV (77%) too low, the 5 splittings on the surface 0.29 eV (31%) too low and the 3 recombinations 0.28 eV (22%) too high. In rev-vdW-DF2, 29 differences between them of over 0.2 eV (0.87 on average) were 58% off, and 86% had the right sign. So rev-vdW-DF2 missed our pass mark (0.2 eV and 25%, with differences under 50% off and 85% right in sign). RPBE met it. Trends between faces are barely tested. No measured case had a halogen, a precursor or a large ligand, or was on Mo or a silicide.", "That check is of clean faces. Among spectators only two values were checked, water's binding among O on Ru and CO's barrier to burning among O on Rh (with 0.44 of a layer, against the measured 0.5), and the mean absolute error was 0.18 eV (20% of the mean size) in rev-vdW-DF2, 0.33 (37%) in r²SCAN+rVV10, 0.18 (21%) in optB88-vdW and 0.27 (30%) in RPBE. These are too few for a pass.", "A lower arrangement may exist. A fragment that is no step's reactant has seldom had such a start.", "Of 161 random states and tops on covered faces, a search twice as long from another seed found one lower by over 0.1 eV for 29 (18%), by 1.12 eV at most, and only a higher one for 25. It found one for 1 of the 2 that had none.", "In 14 random cases with no spin in the narrower cells, VASP's r²SCAN+rVV10 gave the saddles' heights over their two ends within 0.008 eV of this program's on average (1.0% of their mean size), and 0.04 eV at worst."], "outcome": "The top is a saddle that was converged on DFT's forces, with a negative curvature along its mode. DFT relaxations from its two sides gave the structures before and after it. Those could stop at 0.05 eV/Å, so either may be a shelf and no true minimum.", "top_above_the_reactants_eV": {"covered": {"rev-vdW-DF2": 1.96, "r²SCAN+rVV10": 1.96, "optB88-vdW": 2.16, "RPBE": 2.75, "range": "0.79 eV, 36% of their mean size (0.20 eV without RPBE)"}, "clean": {"rev-vdW-DF2": 0.9, "r²SCAN+rVV10": 0.94, "optB88-vdW": 0.9, "RPBE": 1.15}}, "top_above_the_free_molecule_eV": {"covered": {"rev-vdW-DF2": 1.2, "r²SCAN+rVV10": 0.94, "optB88-vdW": 1.37, "RPBE": 3.1, "range": "2.16 eV, 131% of their mean size (0.43 eV without RPBE)", "signs": "agree"}, "clean": {"rev-vdW-DF2": -0.1, "r²SCAN+rVV10": -0.26, "optB88-vdW": -0.12, "RPBE": 0.77}}, "top_above_the_products_eV": {"covered": {"rev-vdW-DF2": 1.0, "r²SCAN+rVV10": 1.01, "optB88-vdW": 1.01, "RPBE": 1.21, "range": "0.21 eV, 20% of their mean size (0.01 eV without RPBE)"}, "clean": {"rev-vdW-DF2": 1.02, "r²SCAN+rVV10": 1.09, "optB88-vdW": 1.0, "RPBE": 1.13}}, "reaction_energy_eV": {"covered": {"rev-vdW-DF2": 0.96, "r²SCAN+rVV10": 0.95, "optB88-vdW": 1.15, "RPBE": 1.53, "range": "0.58 eV, 51% of their mean size (0.20 eV without RPBE)", "signs": "agree"}, "clean": {"rev-vdW-DF2": -0.13, "r²SCAN+rVV10": -0.15, "optB88-vdW": -0.1, "RPBE": 0.02}}, "rise_of_the_top_from_the_clean_face_eV": {"rev-vdW-DF2": 1.3, "r²SCAN+rVV10": 1.2, "optB88-vdW": 1.5, "RPBE": 2.33, "range": "1.13 eV, 71% of their mean size (0.30 eV without RPBE)", "signs": "agree"}, "rates": {"about": "By transition-state theory, at kT/h over the highest in free energy of the top and the two sides, with no tunnelling, diffusion or count of equivalent paths. Where two fragments meet, a constant is per site, and is to be multiplied by both coverages. The adsorbate's atoms vibrate harmonically on a rigid slab, with imaginary modes and those under 50 cm⁻¹ raised to that, which understates the entropy of what is loosely bound. They leave out the layer's own vibrations and the entropy of its arrangements.", "°C": [200, 300, 400], "forward": {"rev-vdW-DF2_zero_point_change_to_the_top_eV": -0.07, "rev-vdW-DF2_prefactor_over_the_top_at_300_°C_per_s": "4.5e+11", "log10_rate_constant_per_s": {"rev-vdW-DF2": [-8.5, -5.0, -2.5], "r²SCAN+rVV10": [-8.6, -5.0, -2.5], "optB88-vdW": [-10.6, -6.7, -4.0], "RPBE": [-16.9, -11.9, -8.4], "range": [8.4, 6.9, 5.9], "range_without_RPBE": [2.1, 1.7, 1.5]}}, "backward": {"rev-vdW-DF2_zero_point_change_to_the_top_eV": -0.02, "rev-vdW-DF2_prefactor_over_the_top_at_300_°C_per_s": "1.0e+13", "log10_rate_constant_per_s": {"rev-vdW-DF2": [2.6, 4.4, 5.7], "r²SCAN+rVV10": [2.4, 4.3, 5.6], "optB88-vdW": [2.4, 4.3, 5.6], "RPBE": [0.3, 2.5, 4.1], "range": [2.3, 1.9, 1.6], "range_without_RPBE": [0.2, 0.1, 0.1]}}, "from_the_gas": {"about": "Of an ideal gas that is trapped at every collision, and then either leaves or takes this step, on 15 sites a nm². It assumes a free way to where the path begins, which may be a ready hole in the layer, so the real chance may be orders of magnitude lower.", "collisions_per_site_and_s_at_10_Pa": [12000.0, 11000.0, 10000.0], "log10_chance_per_collision_if_the_way_in_is_free": {"rev-vdW-DF2": [-17.8, -15.5, -13.8], "r²SCAN+rVV10": [-15.1, -13.2, -11.9], "optB88-vdW": [-19.7, -17.0, -15.1], "RPBE": [-38.1, -32.2, -28.1], "range": [23.0, 19.0, 16.2], "range_without_RPBE": [4.6, 3.8, 3.2]}}}, "in_rev-vdW-DF2": {"apart": {"HCOOH*": "O to 1 Rh", "CHOH*": "C to 2 Rh", "O*": "O to 3 Rh"}, "along_the_path": {"before": {"eV_against_the_top_on_the_structures_mesh": -1.26, "parting_O1–C2_Å": 1.23, "bonded": "O to 1 Rh"}, "top": {"eV_against_the_top_on_the_structures_mesh": 0.0, "parting_O1–C2_Å": 2.09, "bonded": "O to 2 Rh; C to 1 Rh"}, "after": {"eV_against_the_top_on_the_structures_mesh": -0.02, "parting_O1–C2_Å": 2.37, "bonded": "O to 2 Rh; C to 1 Rh"}}, "at_the_top": {"bonds_to_the_slab_Å": {"O1–Rh(s)": [1.94, 1.97], "C2–Rh(s)": [1.97]}, "own_bonds_Å": {"C2–H3": 1.1, "C2–O4": 1.3, "O4–H5": 0.99}, "bader_charge_e": -0.41, "bader_charges_e": {"O1": -0.72, "C2": 0.67, "H3": 0.13, "O4": -1.09, "H5": 0.6}, "work_function_eV": {"the_layer_alone": 6.87, "with_it": 6.9}, "wavenumbers_cm-1": "138i 129 158 266 312 385 485 519 601 955 1118 1303 1336 3004 3378", "to_the_nearest_spectators_Å": ["H5–O(l) 2.05", "H3–O(l) 2.68", "H5–C(l) 2.87"], "structure_Å": "O1 0.00 0.00 0.32; C2 1.88 0.51 1.08; H3 1.29 1.23 1.65; O4 2.28 -0.46 1.85; H5 2.93 -1.08 1.43; Rh(s) 0.18 0.24 -1.59; Rh(s) -1.26 -1.49 0.08; Rh(s) 2.53 1.01 -0.71; O(l) 4.54 -2.35 1.38; O(l) 1.26 3.78 2.47; C(l) 2.06 -3.81 1.46"}}, "notes": ["In RPBE the reactant lies above the free molecule at this structure, so barriers and rates from that state mean little there."], "doubts": ["Some of these results are doubtful; see the notes after them."], "notes_on_the_results": {"doubts": ["In rev-vdW-DF2 1 of 5 starts of CHOH* on the clean face didn't stay as they were. The lowest of those became COH* + H*, 0.42 eV below the given state, which may be short-lived."]}, "run_times": ["a search for a fragment's layers with the learned potential PET-MAD (116 atoms): 4,606 s on 16 vCPUs (AMD EPYC).", "anneals by molecular dynamics, and relaxations with a learned potential, and not DFT (92 atoms): 106 s on one shared H100.", "relaxations with a learned potential, and not DFT (92 atoms): 2 s on one shared H100.", "rev-vdW-DF2 relaxation of a slab in our DFT code, 4 runs (92 atoms): 141 to 341 s each on 16 vCPUs (AMD EPYC).", "rev-vdW-DF2 single point on a slab in our DFT code, with a search for lower electronic states, 3 runs (92 to 97 atoms): 31 to 668 s each on 16 vCPUs (AMD EPYC).", "a search for a fragment's poses with the learned potential PET-MAD (77 atoms): 394 s on 16 vCPUs (AMD EPYC).", "a search for a step's saddles with the learned potential PET-MAD, 2 runs (77 to 97 atoms): 385 to 1,707 s each on 16 vCPUs (AMD EPYC).", "a search for a fragment's poses among spectators with the learned potential PET-MAD (97 atoms): 627 s on 16 vCPUs (AMD EPYC).", "rev-vdW-DF2 search for a saddle and its ends in our DFT code, with the learned potential PET-MAD choosing the steps (97 atoms): 921 s on 16 vCPUs (AMD EPYC).", "r²SCAN+rVV10 single point on a slab in our DFT code, with a search for lower electronic states, 2 runs (92 to 97 atoms): 153 to 217 s each on 16 vCPUs (AMD EPYC).", "optB88-vdW single point on a slab in our DFT code, with a search for lower electronic states, 2 runs (92 to 97 atoms): 54 to 137 s each on 16 vCPUs (AMD EPYC, Intel Xeon).", "RPBE single point on a slab in our DFT code, with a search for lower electronic states, 2 runs (92 to 97 atoms): 92 to 108 s each on 16 vCPUs (AMD EPYC, Intel Xeon).", "rev-vdW-DF2 force constants of an adsorbate by finite differences in our DFT code (97 atoms): 573 s on 16 vCPUs (AMD EPYC)."]}